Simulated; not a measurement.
{"material": "amorphous Sn₄₅Zn₂₈Ga₁₉In₈ oxide", "nominal_atomic_percent": {"Ga": 7.35, "In": 3.09, "O": 61.32, "Sn": 17.41, "Zn": 10.83}, "how_its_cells_were_made": "The learned potential PET-MAD-S 1.6 cooled 6 melts of about 97 atoms (starting temperature 3200 to 3800 K) at 71 to 83 K/ps, with its pressure corrected to DFT's, to 45% of their starting temperature, and then to 300 K in a few ps. VASP, in r²SCAN+rVV10 without spin, then relaxed each glass's atoms and volume at 0 K. Springs kept the hot anions from pairing. So fast a quench leaves more disorder than a real glass has, and the composition may really crystallise or unmix.", "cell": "Number 1 of 6. One cell's values scatter about the glass's.", "atoms_in_the_cell": {"Ga": 7, "In": 3, "O": 60, "Sn": 17, "Zn": 11}, "structure": {"method": "A learned potential's quench, last relaxed in r²SCAN+rVV10 by our DFT code.", "cubic_cell_side_angstrom": 10.637, "positions_angstrom": {"Ga": [[3.33, 2.73, 9.69], [7.52, 6.1, 7.86], [9.72, 10.11, 0.6], [5.22, 8.08, 9.58], [10.0, 4.93, 8.3], [4.66, 5.16, 8.48], [3.13, 7.92, 7.14]], "In": [[8.37, 2.15, 1.24], [3.41, 9.79, 1.44], [9.91, 0.63, 6.33]], "O": [[10.19, 9.65, 2.39], [0.3, 0.7, 8.22], [8.3, 2.08, 9.76], [4.39, 6.09, 1.76], [2.99, 5.93, 4.35], [1.52, 8.79, 7.38], [2.31, 7.83, 1.78], [4.85, 0.67, 1.81], [1.37, 6.44, 9.69], [6.7, 0.44, 4.12], [0.93, 0.79, 5.18], [9.4, 1.3, 3.34], [3.52, 8.78, 5.54], [4.18, 1.0, 4.83], [8.72, 8.96, 10.2], [10.12, 4.07, 10.22], [4.59, 8.72, 3.2], [5.92, 9.94, 6.69], [4.88, 1.75, 9.6], [9.21, 9.55, 5.19], [6.0, 2.13, 7.25], [6.55, 2.87, 1.92], [1.01, 8.19, 4.54], [7.92, 0.06, 1.46], [5.53, 3.31, 4.97], [1.42, 2.45, 2.69], [9.73, 8.45, 7.84], [3.33, 6.13, 7.22], [6.71, 7.6, 8.59], [10.28, 1.27, 0.61], [8.51, 2.21, 5.71], [8.31, 4.34, 7.69], [8.18, 7.03, 6.33], [0.64, 9.34, 10.31], [3.53, 4.19, 0.18], [3.07, 0.7, 7.46], [9.48, 3.79, 2.1], [7.96, 4.55, 4.67], [2.5, 3.52, 5.42], [1.57, 5.08, 1.89], [6.97, 5.79, 1.53], [4.02, 8.92, 8.44], [5.98, 5.23, 7.12], [0.33, 5.95, 6.89], [4.24, 6.52, 9.74], [3.1, 10.61, 10.22], [9.73, 6.72, 4.18], [9.99, 6.96, 1.09], [3.46, 3.71, 8.04], [2.32, 10.17, 3.16], [8.31, 0.33, 7.58], [1.59, 2.47, 10.19], [5.88, 6.47, 4.1], [9.0, 6.22, 9.18], [5.35, 8.64, 0.7], [5.98, 4.41, 9.77], [0.45, 3.51, 7.79], [4.25, 3.61, 2.77], [7.53, 8.24, 3.14], [6.29, 10.08, 9.4]], "Sn": [[2.84, 7.83, 3.83], [8.35, 10.1, 3.4], [5.39, 4.41, 1.11], [5.24, 1.9, 3.32], [0.7, 3.48, 1.15], [7.82, 6.52, 4.44], [4.89, 0.24, 8.2], [5.86, 7.41, 2.24], [7.09, 3.63, 6.25], [10.32, 2.21, 9.32], [0.7, 0.65, 3.2], [10.34, 7.6, 9.83], [2.71, 6.16, 0.55], [1.95, 4.69, 6.89], [10.25, 7.74, 5.97], [7.89, 9.24, 8.37], [1.81, 10.13, 8.82]], "Zn": [[9.05, 3.15, 3.98], [6.62, 2.69, 9.11], [8.83, 5.46, 1.04], [4.71, 4.99, 4.37], [5.16, 9.77, 4.84], [6.17, 10.57, 0.63], [7.06, 0.77, 6.1], [2.61, 10.61, 5.56], [2.41, 4.13, 3.5], [4.03, 2.48, 6.2], [0.05, 7.66, 2.72]]}}, "density": {"method": "The volume that VASP's r²SCAN+rVV10 gave after the learned potential's quench.", "known_error": "It was 4% from the measured density (root mean square) in 45 oxide glasses and dense films.", "g_per_cm3": 6.25}, "thermal_conductivity": {"method": "Calculated by the harmonic theory of Allen and Feldman, in r²SCAN+rVV10 without spin, by our plane-wave PAW DFT code. That relaxed the cell's atoms again at its volume, to 0.003 eV/Å, and found its force constants by perturbation theory, at 500 eV and Γ. They were interpolated to 4×4×4 wavevectors, with the long-ranged forces of the Born charges. A mode's diffusivity sums its couplings to the others by the heat flux, and we gave that sum's delta function a Gaussian's standard deviation of 1.1 meV, which is four spacings of the lower half of the modes. The modes have Bose–Einstein statistics, and the structure is frozen at every temperature. Anharmonicity, the long free paths of sound waves, any electrons' heat and a film's interfaces are left out.", "known_error": "It usually reads low, and it failed its check on films. For about 55 bulk oxide glasses at room temperature, it gave a median 0.8 of the measured value, and 0.65 to 1.1 for eight in ten. About a quarter of those were measured as diffusivities, which we multiplied by our own heat capacities. For 19 oxide and nitride films the median was 0.8 too, but that range was 0.5 to 1.6, and it predicted the changes between one laboratory's films no better than assuming none. In–Zn and In–Ga–Zn oxides read 0.45 to 0.75, and no oxide of Hf or Zr could be checked. Other temperatures are nearly unchecked, and the cold values can be much lower still, as Si₃N₄'s was at 100 K.", "at_300_k_w_per_m_k": 0.806, "along_x_y_and_z_at_300_k_w_per_m_k": [0.798, 0.807, 0.812], "by_temperature_w_per_m_k": {"100 K": 0.433, "150 K": 0.581, "200 K": 0.684, "250 K": 0.755, "300 K": 0.806, "400 K": 0.868, "500 K": 0.901, "600 K": 0.921}}, "dielectric_response": {"method": "Perturbation theory in r²SCAN+rVV10 by our DFT code, on a shifted 2×2×2 mesh, with the ions' part from the harmonic modes at Γ. One soft mode can dominate that part in a cell.", "known_error": "These weren't themselves checked against measurements. In 356 oxide cells both constants were a median 2% above those of a method in VASP, whose static constant erred by about 25% against measured oxides. That one was 1.6 to 1.8 times too high for five of nine films with much La or Zr, and only 0.4 to 0.6 of the four highest measured constants, those of Nb₂O₅, SrTa₂O₆, LaLuO₃ and a bismuth borate.", "electronic_dielectric_constant": 4.25, "static_dielectric_constant": 16.0, "mean_born_charges_e": {"Ga": 3.04, "In": 3.25, "O": -2.07, "Sn": 4.05, "Zn": 2.23}}, "run_times": ["r²SCAN+rVV10 relaxation, perturbation theory with a field and Allen–Feldman sums in our DFT code (98 atoms): 612 s on 16 vCPUs (AMD EPYC)."]}